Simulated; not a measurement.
{"formula": "Y3Cu", "space_group": "Pnma", "property": "magnetic moments under pressure", "method": {"name": "r²SCAN, from cells of slightly less and more volume with the shape and atoms relaxed, at 0 K", "program": "dft", "known_error": "In our tests of r²SCAN on three strongly magnetic metals, the net moment's fall with pressure was within 12% of the measured one in two of them, but three times too small in YFe₂, and in 29 crystals whose d ln m/d ln V was 1 or more, another meta-GGA found no magnetic order in half, and typically differed by a factor of two in the rest."}, "caution": "The crystal's structure or ground state is in some doubt; see the notes after the results.", "structure": {"cell": {"a": 6.949, "b": 9.817, "c": 6.479}, "sites": [["Y", "4c", 0.0249, 0.25, 0.1397], ["Y", "8d", 0.1819, 0.0638, 0.6807], ["Cu", "4c", 0.394, 0.25, 0.9443]], "relaxed_in": "r²SCAN", "starting_structure": "a calculated one from the Alexandria database"}, "values": {"log_moment_slope_with_log_volume": 1.88, "hydrostatic_bulk_modulus_GPa": 48.0}, "ground_state": {"method": "r²SCAN", "program": "dft", "energy_above_hull_meV_per_atom": 12, "magnetic_order": "ferromagnetic"}, "notes_on_the_results": {"notes": ["With 2% less and more volume (steps of 0.02 in ln V), and the shape and atoms relaxed, in the same magnetic order, the pressure changes by +0.99 and −0.93 GPa, which is a bulk modulus of 48.0 GPa. Each 1% of volume changes a by 0.39%, b by 0.37% and c by 0.24%.", "The integral of the spin density's size, which is 0.29 μB per atom, changes by −4.15% when squeezed and by +3.38% when stretched, so d ln m/d ln V is 1.88. The net moment changes by −0.036 and +0.029 μB per formula unit.", "The remaining notes are on the crystal's structure and ground state.", "DFT often gives a metal weak moments that the real one lacks, so this one's may not be real."]}, "run_times": {"this_property": ["r²SCAN relaxation in a fixed cell, 6 runs (16 atoms, 192 k-points, spin-polarised): from 40 s (1 step) to 3.9 min (4 steps) on 16 vCPUs, summing to 15 min."]}}